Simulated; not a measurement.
{"formula": "Sc2MnRh5B2", "space_group": "P4/mbm", "property": "plasma frequency and Fermi velocity", "method": {"name": "r²SCAN", "program": "The DFT code and BoltzTraP2 26.3.1", "known_error": "In our tests on 28 metals, its plasma frequencies missed the measured ones by 13% in the median and were mostly too high, most of all in the magnets Fe and FeSn, at 1.7 and 2.6 times the measured."}, "notes": ["BoltzTraP2 interpolated the bands from 540 irreducible k-points. The sums over the Fermi surface are at 300 K, without spin–orbit coupling. The plasma frequency is Drude's, unscreened. All electrons are taken to have one mean free path λ, which isn't calculated. Correlations that make electrons heavier are left out.", "These are the figures of the magnetic order that is given, and can change much with that order.", "The remaining notes are on the crystal's structure and ground state.", "r²SCAN can give a metal moments that are too large, or that the real one lacks, and can choose the wrong order."], "caution": "The crystal's structure or ground state is in some doubt; see the notes after the results.", "structure": {"cell": {"a": 9.33, "c": 3.046}, "sites": [["Sc", "4g", 0.1757, 0.6757, 0], ["Mn", "2a", 0, 0, 0], ["Rh", "2c", 0, 0.5, 0.5], ["Rh", "8j", 0.0707, 0.2189, 0.5], ["B", "4g", 0.3752, 0.8752, 0]], "relaxed_in": "r²SCAN", "starting_structure": "a measured one from the Crystallography Open Database"}, "values": {"plasma_frequency_eV": 3.2, "rms_fermi_velocity_1e5_m_per_s": 3.9, "resistivity_times_mean_free_path_1e-16_ohm_m2": 19.8, "lowest_plasma_frequency_eV": 2.15, "highest_plasma_frequency_eV": 4.64, "resistivity_times_mean_free_path_along_best_axis_1e-16_ohm_m2": 9.71, "resistivity_times_mean_free_path_along_worst_axis_1e-16_ohm_m2": 41.5, "spin_polarisation_of_current_percent": 44}, "ground_state": {"method": "r²SCAN", "program": "dft", "energy_above_hull_meV_per_atom": 0, "magnetic_order": "ferromagnetic", "kind_of_order_is_decided_in_this_method": false}, "notes_on_the_results": {"notes": ["The plasma frequency is 2.15 eV in the ab plane and 4.64 along c, with a root mean square of 3.20.", "The resistivity times λ is 41.5 × 10⁻¹⁶ Ω m² in the ab plane and 9.71 along c, with a harmonic mean of 19.8.", "The mean plasma frequency is 2.72 eV for the majority spin and 1.69 eV for the minority spin, which add in squares. In these sums the two spins have 0.22 and 0.12 states per eV and atom, with root-mean-square velocities of 4.15 and 3.42 × 10⁵ m/s. With one relaxation time, the current's spin polarisation is 44%, in favour of the majority spin.", "The remaining notes are on the crystal's structure and ground state.", "The magnetic order is undecided, since the lowest states are too close to rank with confidence."]}, "run_times": {"this_property": ["r²SCAN single point with band energies, 8 runs (20 atoms, 324 k-points, spin-polarised): from 30 s (bands at 45 k-points) to 71 s (bands at 320 k-points) on 16 vCPUs (AMD EPYC), summing to 7.6 min.", "BoltzTraP2, band interpolation and Boltzmann transport, 4 runs (20 atoms): from 6 s (25 bands, 45 irreducible k-points) to 8 s (26 bands, 540 irreducible k-points) on 4 vCPUs (AMD EPYC), summing to 26 s.", "Together these used 2.1 vCPU-hours."]}}